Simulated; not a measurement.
{"formula": "K2Li2HfS4", "space_group": "C2/m", "property": "orbital make-up of the electronic states", "method": {"name": "r²SCAN, with Löwdin's projections of the states", "program": "our DFT code", "known_error": "In our tests on 61 crystals, our DFT code and VASP agreed within 0.05 eV on a centre and 1 point on a share nine times in ten, but another choice of orbitals often changes a share by 10 to 60% of itself, and typically moves a centre by 0.1 eV, or by 0.3 for an early metal's d and 0.7 for a metal's p."}, "notes": ["Our DFT code projects the states on free atoms' orbitals, made orthogonal by Löwdin's method, and our own script averages over energy, so counts and shares are approximate.", "A shell's centre is the mean energy of the middle 80% of its filled states, over all its element's atoms, and its marks are the means around their 10% and 90% points. Its count includes its share of the bonds, so a formally empty shell has one too.", "Energies are from the valence-band top, and states are counted down to −17 eV. A shell may have gaps between its marks, so its centre is a mean and needn't be a level. Weight in a distant band can pull a mark far out, and the centre too.", "The shares of the highest filled and the lowest empty state are means over any states that are degenerate with them. Those within 0.3 eV can differ, since a flatter band nearby can outweigh that state.", "The rest of the states lies in shells that aren't named, such as most elements' outer s, or in no orbital, as between the atoms. Most metals' empty p shells aren't projected on, so their neighbours' counts and shares take in part of that weight.", "These states are calculated without spin–orbit coupling, which would split Hf 5d.", "The remaining notes are on the crystal's structure and ground state.", "The gap in r²SCAN is typically 20 to 30% too narrow, by our tests."], "values": {"filled_shells": {"K 3p": {"electrons_per_atom": 6.0, "centre_eV": -13.28, "lower_mark_eV": -13.5, "upper_mark_eV": -13.1}, "Hf 5d": {"electrons_per_atom": 2.5, "centre_eV": null, "lower_mark_eV": null, "upper_mark_eV": -1.5}, "S 3p": {"electrons_per_atom": 5.1, "centre_eV": -1.76, "lower_mark_eV": -3.2, "upper_mark_eV": -0.5}}, "shares_within_0.3_eV_of_the_valence_band_top_percent": {"S 3p": 97, "Hf 5d": 1, "the rest": 2}, "shares_within_0.3_eV_of_the_conduction_band_bottom_percent": {"Hf 5d": 76, "S 3p": 10, "the rest": 14}, "shares_of_the_highest_filled_state_percent": {"S 3p": 99, "the rest": 1}, "shares_of_the_lowest_empty_state_percent": {"Hf 5d": 78, "S 3p": 7, "the rest": 15}}, "structure": {"cell": {"a": 14.331, "b": 3.862, "c": 7.394, "beta": 110.15}, "sites": [["K", "4i", 0.1378, 0, 0.5599], ["Li", "4i", 0.319, 0, 0.0161], ["Hf", "2a", 0, 0, 0], ["S", "4i", 0.189, 0, 0.1679], ["S", "4i", 0.4855, 0, 0.2253]], "relaxed_in": "r²SCAN", "starting_structure": "a calculated one from the Alexandria database"}, "ground_state": {"method": "r²SCAN", "program": "our DFT code", "energy_above_hull_meV_per_atom": 0, "magnetic_order": "none"}, "notes_on_the_results": {"notes": ["Part of Hf 5d lies far down, among the s bands, which pull its lower mark down to −10.9 eV, and can pull its centre too, which comes out at −3.36 eV, so neither is given as a value.", "The highest energy at which K 3p holds most of the states is −13.10 eV, and the next band begins 0.55 eV above that."]}, "run_times": {"this_property": ["Our DFT code, r²SCAN single point with density of states (9 atoms, 196 k-points, 1,800-point k-mesh for the density of states): 37 s on 16 vCPUs (Intel Xeon)."]}}